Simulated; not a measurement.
{"step": "RuO2* → RuO* + O*", "face": "CsCl-type RuSi(110)", "about": "Part of a network of reactions for the thermal atomic layer deposition of RuSi on itself. The slab was cut from the crystal at rev-vdW-DF2's lattice (a = 2.931 Å), and is 6.3 Å thick, with its lowest 50% of atoms held and Ru and Si outermost. In rev-vdW-DF2 it had the lowest surface energy of 8 endings of 5 low-index faces that aren't polar, each in its smallest cell, at chemical potentials midway between those of the film's equilibria with its two neighbouring solids. In rev-vdW-DF2's tests of this slab with Cl, CO and an adatom, a finer k-mesh than the energies' moved an energy of adsorption by up to 0.03 eV (1.5%), a wider cell (where the site was the same) by 0.02 eV (1.1%), and more held layers by 0.04 eV (2.2%), where the percentages are of those energies' mean size. The film is taken to be this form of the crystal, though it may grow in another, or be amorphous.", "method": "Plane-wave PAW DFT in our DFT code. rev-vdW-DF2 made the structures and vibrations, from starts that learned potentials proposed, and r²SCAN+rVV10, optB88-vdW and RPBE are single points on those structures. optB88-vdW is close kin to rev-vdW-DF2, so their agreement shows little, and RPBE has no dispersion, so it binds large fragments too weakly. A star marks what is adsorbed. Each fragment is alone in its cell on a clean face, where a film that grows is crowded and rough. Energies are electronic, with no zero-point energy unless they say so. The slab is Ru32Si32, with its lowest 32 atoms held, in a cell of 0.97 nm² by 22.5 Å, with a dipole correction. Its k-mesh is 2×2 shifted for structures and 3×3 for energies, which are extrapolated from a Gaussian smearing of 0.2 eV. Each energy had a search for lower electronic states. rev-vdW-DF2's also tested for a magnet, and the other methods have spin only where it found one. Wavenumbers are with the slab held still, so by the reduced mass the stretch of a bond to one of its atoms is too low, by up to about half where that atom is much the lighter. Reactants and products are each at their lowest found, and apart, from runs that aren't among those timed here. Free molecules and solids were relaxed in rev-vdW-DF2 too, in cells and meshes of their own, and each method has one cutoff for them and the slab. Atoms count as bonded within 1.22 times the sum of their covalent radii plus 0.1 Å, and hollows of different stacking aren't told apart.", "search": "The learned potential PET-MAD began 18 scans and 40 guesses with the bonds half made, and refined the lowest, which it also tried at 24 other places. Another learned potential climbed from 32 copies of the lowest tops. A second search began from a low pose of RuO2* that DFT had relaxed, and DFT also tried pulling that apart. DFT tried 4 of the lowest paths, and a lower one may exist. Moves between sites and conformers are taken to be faster than the step. One calculator jumped between all these structures, which is the likely cause of any warning on its trajectory's energy.", "known_errors": ["Against 15 barriers of small molecules on Ru, Rh, Ir and NiAl, derived from measurements (three are those of functionals that match molecular beams, one of them RPBE), the mean absolute error was 0.41 eV (46% of the mean size) in rev-vdW-DF2, 0.50 (55%) in r²SCAN+rVV10, 0.35 (39%) in optB88-vdW and 0.16 (18%) in RPBE. On average rev-vdW-DF2 put the 7 from the gas 0.56 eV (77%) too low, the 5 splittings on the surface 0.29 eV (31%) too low and the 3 recombinations 0.28 eV (22%) too high. In rev-vdW-DF2, 29 differences between them of over 0.2 eV (0.87 on average) were 58% off, and 86% had the right sign. So rev-vdW-DF2 missed our pass mark (0.2 eV and 25%, with differences under 50% off and 85% right in sign). RPBE met it. Trends between faces are barely tested. No measured case had a halogen, a precursor or a large ligand, or was on Mo or a silicide.", "In all 26 whole reactions that were checked against tabulated enthalpies (of metal halides, carbonyls and RuO₄), all four methods put the way from the gaseous precursor to the film too far uphill, by a mean 1.6 to 1.9 eV a molecule (47% to 57% of the mean size). Their spread doesn't show this error, and how it's shared among the steps is unknown.", "A random 162 steps were searched again on PET-MAD alone, about three times as hard and from another seed. In rev-vdW-DF2 its top was over 0.1 eV lower (about 14% of a typical barrier) in 24, and that much higher in 11. Only 10 of the lower ones were converged saddles that lead to the products, and those were at most 0.5 eV lower.", "As a test of the program alone, VASP made r²SCAN+rVV10 single points on the same structures for 1099 steps of smaller fragments without spin. Its barriers differed from our DFT code's by a mean 0.004 eV (0.6% of their mean size), and by at most 0.03."], "outcome": "The top is a saddle that was converged on DFT's forces, with a negative curvature along its mode. DFT relaxations from its two sides gave the structures before and after it. Those could stop at 0.05 eV/Å, so either may be a shelf and no true minimum.", "top_above_the_reactants_eV": {"rev-vdW-DF2": 1.41, "r²SCAN+rVV10": 1.15, "optB88-vdW": 1.85, "RPBE": 1.37, "range": "0.70 eV, 48% of their mean size (0.70 eV without RPBE)"}, "top_above_the_free_molecule_eV": {"rev-vdW-DF2": -3.55, "r²SCAN+rVV10": -4.11, "optB88-vdW": -3.55, "RPBE": -2.24, "range": "1.87 eV, 56% of their mean size (0.56 eV without RPBE)", "signs": "agree"}, "reaction_energy_eV": {"rev-vdW-DF2": 0.57, "r²SCAN+rVV10": 0.38, "optB88-vdW": 1.04, "RPBE": 0.39, "range": "0.66 eV, 111% of their mean size (0.66 eV without RPBE)", "signs": "agree"}, "rates": {"about": "By transition-state theory, at kT/h over the highest in free energy of the top and the two sides, with no tunnelling, diffusion or count of equivalent paths. Where two fragments meet, a constant is per site, and is to be multiplied by both coverages. The adsorbate's atoms vibrate harmonically on a rigid slab, with imaginary modes and those under 50 cm⁻¹ raised to that, which understates the entropy of what is loosely bound.", "°C": [200, 300, 400], "forward": {"rev-vdW-DF2_zero_point_change_to_the_top_eV": -0.04, "rev-vdW-DF2_prefactor_over_the_top_at_300_°C_per_s": "1.5e+13", "log10_rate_constant_per_s": {"rev-vdW-DF2": [-1.5, 1.1, 2.9], "r²SCAN+rVV10": [1.3, 3.4, 4.9], "optB88-vdW": [-6.1, -2.7, -0.3], "RPBE": [-1.0, 1.5, 3.3], "range": [7.4, 6.1, 5.2], "range_without_RPBE": [7.4, 6.1, 5.2]}}, "backward": {"rev-vdW-DF2_zero_point_change_to_the_top_eV": -0.02, "rev-vdW-DF2_prefactor_over_the_top_at_300_°C_per_s": "3.6e+12", "log10_rate_constant_per_s": {"rev-vdW-DF2": [3.8, 5.4, 6.4], "r²SCAN+rVV10": [4.6, 6.0, 7.0], "optB88-vdW": [4.2, 5.6, 6.7], "RPBE": [2.3, 4.1, 5.4], "range": [2.3, 1.9, 1.6], "range_without_RPBE": [0.8, 0.6, 0.6]}}, "from_the_gas": {"about": "Of an ideal gas that is trapped at every collision, and then either leaves or takes this step, on 15 sites a nm².", "collisions_per_site_and_s_at_10_Pa": [7000.0, 6400.0, 5900.0], "log10_chance_per_collision": {"rev-vdW-DF2": [0.0, 0.0, 0.0], "r²SCAN+rVV10": [0.0, 0.0, 0.0], "optB88-vdW": [0.0, 0.0, 0.0], "RPBE": [0.0, 0.0, 0.0], "range": [0.0, 0.0, 0.0], "range_without_RPBE": [0.0, 0.0, 0.0]}}}, "in_rev-vdW-DF2": {"apart": {"RuO2*": "Ru to 2 Ru; O to 1 Si (×2)", "RuO*": "Ru to 2 Ru and 2 Si", "O*": "O to 2 Ru and 1 Si"}, "along_the_path": {"before": {"eV_against_the_top_on_the_structures_mesh": -0.53, "parting_Ru1–O2_Å": 1.97, "bonded": "Ru to 2 Ru and 2 Si; O to 1 Si; O to 1 Ru"}, "top": {"eV_against_the_top_on_the_structures_mesh": 0.0, "parting_Ru1–O2_Å": 2.85, "bonded": "Ru to 2 Ru and 1 Si; O to 1 Ru and 1 Si; O to 1 Ru"}, "after": {"eV_against_the_top_on_the_structures_mesh": -0.03, "parting_Ru1–O2_Å": 3.26, "bonded": "Ru to 2 Ru and 1 Si; O to 2 Ru and 1 Si; O to 1 Ru"}}, "at_the_top": {"bonds_to_the_slab_Å": {"Ru1–Si(s)": [2.25], "Ru1–Ru(s)": [2.52, 2.77], "O2–Si(s)": [1.65], "O2–Ru(s)": [2.23], "O3–Ru(s)": [2.05]}, "own_bonds_Å": {"Ru1–O3": 1.8}, "bader_charge_e": -1.97, "bader_charges_e": {"Ru1": 0.14, "O2": -1.35, "O3": -0.76}, "work_function_eV": {"clean": 5.14, "with_it": 5.1}, "d_band_centre_of_the_bonded_atoms_when_clean_eV": -1.33, "moment_of_the_cell_μB": 0.92, "largest_move_of_a_slab_atom_Å": 0.33, "wavenumbers_cm-1": "112i 102 123 149 193 302 369 656 693", "structure_Å": "Ru1 0.00 0.00 1.69; O2 -2.69 -0.79 1.18; O3 1.66 0.62 2.02; Si(s) -0.67 1.11 -0.15; Ru(s) 0.48 -1.68 -0.12; Ru(s) 2.05 0.83 0.02; Si(s) -1.91 -1.68 0.02; Ru(s) -3.15 0.94 -0.14"}}, "notes": ["No barrier was sought between the gas and its adsorbed state."], "doubts": ["Some of these results are doubtful; see the notes after them."], "notes_on_the_results": {"doubts": ["RuO2* moves an atom of the slab by 1.56 Å, so it doesn't simply lie on the face as that was cut."]}, "run_times": ["a search for a fragment's poses with the learned potential PET-MAD (67 atoms): 111 s on 16 vCPUs (AMD EPYC).", "a search for a step's saddles with the learned potential PET-MAD, 2 runs (67 atoms): 295 to 980 s each on 16 vCPUs (AMD EPYC).", "rev-vdW-DF2 search for a saddle and its ends in our DFT code, with the learned potential PET-MAD choosing the steps, 4 runs (67 atoms): 559 to 3,015 s each on 16 vCPUs (AMD EPYC, Intel Xeon).", "rev-vdW-DF2 relaxation of a slab in our DFT code (64 atoms): 22 s on 16 vCPUs (AMD EPYC).", "rev-vdW-DF2 single point on a slab in our DFT code, with a search for lower electronic states, 3 runs (64 to 67 atoms): 13 to 284 s each on 16 vCPUs (AMD EPYC).", "r²SCAN+rVV10 single point on a slab in our DFT code, with a search for lower electronic states, 2 runs (64 to 67 atoms): 57 to 346 s each on 16 vCPUs (AMD EPYC).", "optB88-vdW single point on a slab in our DFT code, with a search for lower electronic states, 2 runs (64 to 67 atoms): 25 to 215 s each on 16 vCPUs (AMD EPYC).", "RPBE single point on a slab in our DFT code, with a search for lower electronic states, 2 runs (64 to 67 atoms): 15 to 217 s each on 16 vCPUs (AMD EPYC).", "searches for saddles and their ends with a learned potential, and not DFT (67 atoms): 21 s on one shared H100.", "rev-vdW-DF2 force constants of an adsorbate by finite differences in our DFT code (67 atoms): 486 s on 16 vCPUs (AMD EPYC)."]}